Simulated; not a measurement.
{"formula": "HfTiMoCo", "space_group": "F-43m", "property": "relaxed structure and formation energy", "method": {"name": "r²SCAN", "program": "dft", "known_error": "On magnetic metals in our tests, it missed measured formation enthalpies by 0.08 eV per atom and volumes by 2% on average. Its competing phases and elements may have used any of our builds. Put on one zero, their energies agreed within 0.13 meV per atom in nine of ten, but about one magnetic run in fifty ended in another state."}, "notes": ["A learned potential took the relaxation's first steps, and DFT finished it. No distortion of lower symmetry was looked for, except any that an order of spins or orbitals brings, so the crystal may be unstable against one.", "The values with spin–orbit coupling rest on a further run, with no atom moved and the spins started along c. All the others leave it out.", "The hull is built from a list of measured and predicted phases of these elements, in the same method. Most of those were relaxed by a learned potential and then loosely by DFT, which in a few left the potential's cell as it was.", "In our tests the cohesive energies of 22 transition metals missed by 0.4 eV per atom on average, and a compound carries its elements' errors in proportion.", "The states at the Fermi level are averaged over about 0.1 eV.", "Our list of phases has no other structure of this formula, so none was compared.", "r²SCAN puts the magnetic metals Cr, Fe and Co too low in energy beside many of their compounds, so one that has been made can seem unstable, most of all where that element is among its competing phases. In our tests, the formation energies of CoSb, Co₂P, Zr₂Co, HfCo₂, FeGe, FeSi and Cr₃Si lay about 0.1 to 0.2 eV per atom above measured ones, but those of Pt's alloys with Cr or Fe (CrPt₃, FePt, FePt₃ and Fe₃Pt) lay about as far below."], "caution": "Some of these results are doubtful; see the notes after them.", "structure": {"cell": {"a": 6.288}, "sites": [["Hf", "4a", 0, 0, 0], ["Ti", "4b", 0.5, 0.5, 0.5], ["Mo", "4c", 0.25, 0.25, 0.25], ["Co", "4d", 0.75, 0.75, 0.75]], "relaxed_in": "r²SCAN", "before_relaxation": {"source": "a calculated one from the Alexandria database", "space_group": "F-43m", "cell": {"a": 6.302}, "sites": [["Hf", "4a", 0, 0, 0], ["Ti", "4b", 0.5, 0.5, 0.5], ["Mo", "4c", 0.25, 0.25, 0.25], ["Co", "4d", 0.75, 0.75, 0.75]]}}, "values": {"formation_energy_eV_per_atom": -0.143, "energy_above_hull_meV_per_atom": 128, "cohesive_energy_eV_per_atom": 5.49, "band_gap_eV": 0.0, "states_at_fermi_level_per_eV_per_atom": 0.68, "unenhanced_sommerfeld_coefficient_mJ_per_K2_per_mol_of_atoms": 1.6, "density_g_per_cm3": 10.18, "volume_Å3_per_atom": 15.54, "magnetic_order": "antiferromagnetic", "kind_of_order_is_decided_in_this_method": true, "net_moment_μB_per_formula_unit": 0.0, "formation_energy_with_spin_orbit_eV_per_atom": -0.148, "band_gap_with_spin_orbit_eV": 0.0, "states_at_fermi_level_with_spin_orbit_per_eV_per_atom": 0.69, "dimensions_of_bonding": 3, "is_polar": false, "nearest_neighbours_Å": {"Hf–Mo": 2.72, "Ti–Co": 2.72}, "neighbours": {"Hf": "4 Mo at 2.72 Å, 4 Co at 2.72 Å and 6 Ti at 3.14 Å", "Ti": "4 Co at 2.72 Å, 4 Mo at 2.72 Å and 6 Hf at 3.14 Å", "Mo": "4 Hf at 2.72 Å, 4 Ti at 2.72 Å and 6 Co at 3.14 Å", "Co": "4 Ti at 2.72 Å, 4 Hf at 2.72 Å and 6 Mo at 3.14 Å"}, "lowest_mixture_of_other_formulas": [{"formula": "TiCo", "space_group": "Pm-3m", "share_of_atoms": 0.463, "formation_energy_eV_per_atom": -0.408, "structure_is_from": "the Materials Project"}, {"formula": "Hf9Mo4Co", "space_group": "P6_3/mmc", "share_of_atoms": 0.259, "formation_energy_eV_per_atom": -0.148, "structure_is_from": "the Materials Project"}, {"formula": "HfMo2", "space_group": "Fd-3m", "share_of_atoms": 0.25, "formation_energy_eV_per_atom": -0.166, "structure_is_from": "the Materials Project"}, {"formula": "Ti2Mo", "space_group": "C2/m", "share_of_atoms": 0.028, "formation_energy_eV_per_atom": -0.087, "structure_is_by_analogy": true}], "energy_above_that_mixture_meV_per_atom": 128}, "notes_on_the_results": {"notes": ["The formation energy is relative to hcp Hf, ω-Ti (lower in r²SCAN than its usual form), bcc Mo and ferromagnetic fcc Co (lower in r²SCAN than its usual form).", "Only some starts reach its moments, and DFT often gives such a metal moments that the real one lacks, so this one's may not be real.", "In its magnetic order, a distortion strains the crystal by up to 0.2%, which is averaged out in the structure that is given."]}, "run_times": {"relaxation_and_ground_state": ["The learned potential PET-OMat, first guess at the structure, which DFT may not use (4 atoms): 9 s on 4 vCPUs (AMD EPYC).", "r²SCAN single point, 9 runs: from 7 s (4 atoms, 9×9×9 k-mesh, light settings) to 45 s (8 atoms, 512 k-points, spin-polarised, light settings) on 4 vCPUs (Intel Xeon), summing to 2.7 min.", "r²SCAN single point (8 atoms, 1,728 k-points, spin-polarised): 56 s on 16 vCPUs (Intel Xeon).", "r²SCAN relaxation, 4 runs (4 atoms, 4 steps): from 11 s (9×9×9 k-mesh) to 31 s (3,456 k-points) on 4 vCPUs (Intel Xeon), summing to 77 s.", "r²SCAN relaxation (8 atoms, 338 k-points, spin-polarised, 5 steps): 22 s on 16 vCPUs (Intel Xeon).", "r²SCAN single point with band energies (8 atoms, 1,728 k-points, bands at 180 k-points, spin-polarised): 52 s on 16 vCPUs (Intel Xeon).", "r²SCAN single point with density of states (8 atoms, 196 k-points, 1,568-point k-mesh for the density of states, spin-polarised): 17 s on 16 vCPUs (AMD EPYC).", "r²SCAN+SOC single point with density of states (8 atoms, 196 k-points, 1,568-point k-mesh for the density of states): 1.8 min on 16 vCPUs (Intel Xeon).", "Together these used 84 vCPU-minutes."]}}